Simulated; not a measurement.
{"formula": "Rb3TaPoSe3", "space_group": "R3m", "property": "effective masses", "method": {"name": "r²SCAN+rVV10 without spin–orbit coupling or phonons, as the bare bands' conductivity masses, averaged over each edge's carriers at 300 K", "program": "The DFT code and BoltzTraP2 26.3.1", "known_error": "Without spin–orbit coupling, masses in compounds of Tl, Pb, Bi, Po or At can be far off, and in our tests on two lead chalcogenides were about four times the measured ones or more."}, "notes": ["A carrier's mass is the harmonic mean over directions.", "The distance to the next band is the least at one k-point, among the states within 0.1 eV of the edge.", "Spin–orbit coupling on its heavy atoms can change the masses markedly.", "Spin–orbit coupling splits a degenerate valence top, and can make the holes' density-of-states mass lighter.", "Coordinates of k are in the reciprocal axes of the conventional cell.", "The remaining notes are on the crystal's structure and ground state.", "Nearly all the compounds of Po from which the hull is built are copies of like elements' compounds, so a missing competing phase is likelier than usual.", "Without spin–orbit coupling, the gap in r²SCAN+rVV10 of a compound of Pb, Bi or Po can be far wider than the real one, as it is in PbTe and Bi₂Te₃.", "With spin–orbit coupling a gap in r²SCAN+rVV10 is usually too narrow, so it needn't be nearer the real one than the gap without."], "structure": {"cell": {"a": 11.247, "c": 8.173}, "sites": [["Rb", "9b", 0.1478, 0.8522, 0], ["Ta", "3a", 0, 0, 0.6233], ["Po", "3a", 0, 0, 0.286], ["Se", "9b", 0.218, 0.782, 0.3899]], "relaxed_in": "r²SCAN+rVV10", "starting_structure": "a guess, made by putting other elements into another crystal's structure, with its cell estimated from like compounds, by learned potentials and a fit to DFT's volumes"}, "values": {"electron_mass_mₑ": 1.3, "electron_masses_by_direction_mₑ": {"in the ab plane": 1.7, "along c": 0.89}, "electron_density_of_states_mass_mₑ": 2.3, "effective_density_of_conduction_states_at_300_K_per_cm3": 8.5e+19, "conduction_bottom_at": "zone-boundary point k = (0, 1, 0.5)", "distance_to_the_next_conduction_band_eV": 0.0, "hole_mass_mₑ": 2.4, "hole_masses_by_direction_mₑ": {"in the ab plane": 3.3, "along c": 1.6}, "hole_density_of_states_mass_mₑ": 4.7, "effective_density_of_valence_states_at_300_K_per_cm3": 2.5e+20, "valence_top_at": "zone-boundary point k = (0, 1, 0.5)", "distance_to_the_next_valence_band_eV": 0.0}, "ground_state": {"method": "r²SCAN+rVV10", "program": "dft", "energy_above_hull_meV_per_atom": 37, "magnetic_order": "none"}, "notes_on_the_results": {"notes": ["Two bands meet at the conduction bottom, to within 5 meV.", "Two bands meet at the valence top, to within 5 meV."]}, "run_times": {"this_property": ["r²SCAN+rVV10 single point with band energies (8 atoms, 28 k-points, bands at 32 k-points): 42 s on 4 vCPUs (Intel Xeon).", "r²SCAN+rVV10 single point with band energies, 4 runs (8 atoms, 28 k-points): from 20 s (bands at 154 k-points) to 73 s (bands at 320 k-points) on 16 vCPUs, summing to 3.1 min.", "BoltzTraP2, band interpolation and Boltzmann transport (8 atoms, 5 bands, 278 irreducible k-points): 4 s on 4 vCPUs (Intel Xeon).", "Together these used 53 vCPU-minutes."]}}